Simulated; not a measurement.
{"step": "Cu(hfac)(cod)* → Cu(CF3C(O)CC(CF3)O)(cod)* + H*", "abbreviations": {"cod": "1,5-cyclooctadiene, C8H12", "hfac": "hexafluoroacetylacetonate, C5HO2F6"}, "face": "θ-CuAl₂(001)", "about": "Part of a network of reactions for the thermal atomic layer deposition of CuAl2 on itself. The slab was cut from the crystal at rev-vdW-DF2's lattice (a = 6.044, c = 4.870 Å), and is 7.1 Å thick, with its lowest 55% of atoms held and Al outermost. In rev-vdW-DF2 it had the lowest surface energy of 29 endings of 9 low-index faces that aren't polar, each in its smallest cell, at chemical potentials midway between those of the film's equilibria with its two neighbouring solids. In rev-vdW-DF2's tests of this slab with Cl, CO and an adatom, a finer k-mesh than the energies' moved an energy of adsorption by up to 0.07 eV (5.8%), a wider cell (where the site was the same) by 0.02 eV (1.8%), and more held layers by 0.10 eV (8.0%), where the percentages are of those energies' mean size. The film is taken to be this form of the crystal, though it may grow in another, or be amorphous.", "method": "Plane-wave PAW DFT in our DFT code. rev-vdW-DF2 made the structures and vibrations, from starts that learned potentials proposed, and r²SCAN+rVV10, optB88-vdW and RPBE are single points on those structures. optB88-vdW is close kin to rev-vdW-DF2, so their agreement shows little, and RPBE has no dispersion, so it binds large fragments too weakly. A star marks what is adsorbed. Each fragment is alone in its cell on a clean face, where a film that grows is crowded and rough. Energies are electronic, with no zero-point energy unless they say so. The slab is Al80Cu30, with its lowest 60 atoms held, in a cell of 1.83 nm² by 27.5 Å, with a dipole correction. Its k-mesh is 2×2 shifted for structures and 3×3 for energies, which are extrapolated from a Gaussian smearing of 0.2 eV. Each energy had a search for lower electronic states. rev-vdW-DF2's also tested for a magnet, and the other methods have spin only where it found one. Wavenumbers are with the slab held still, so by the reduced mass the stretch of a bond to one of its atoms is too low, by up to about half where that atom is much the lighter. Reactants and products are each at their lowest found, and apart, from runs that aren't among those timed here. For a metal complex that any cycle doses, a whole silane, H2, O2, O3 and N2O, that is only among the forms in which it lands from the gas. Free molecules and solids were relaxed in rev-vdW-DF2 too, in cells and meshes of their own, and each method has one cutoff for them and the slab. Atoms count as bonded within 1.22 times the sum of their covalent radii plus 0.1 Å, and hollows of different stacking aren't told apart.", "search": "The learned potential PET-MAD began 18 scans and 40 guesses with the bonds half made, and refined the lowest, which it also tried at 24 other places. Another learned potential climbed from 32 copies of the lowest tops. A second search began from a low pose of Cu(hfac)(cod)* that DFT had relaxed, and DFT also tried pulling that apart. DFT tried 4 of the lowest paths, and a lower one may exist. Moves between sites and conformers are taken to be faster than the step. One calculator jumped between all these structures, which is the likely cause of any warning on its trajectory's energy.", "known_errors": ["Against 15 barriers of small molecules on Ru, Rh, Ir and NiAl, derived from measurements (three are those of functionals that match molecular beams, one of them RPBE), the mean absolute error was 0.41 eV (46% of the mean size) in rev-vdW-DF2, 0.50 (55%) in r²SCAN+rVV10, 0.35 (39%) in optB88-vdW and 0.16 (18%) in RPBE. On average rev-vdW-DF2 put the 7 from the gas 0.56 eV (77%) too low, the 5 splittings on the surface 0.29 eV (31%) too low and the 3 recombinations 0.28 eV (22%) too high. In rev-vdW-DF2, 29 differences between them of over 0.2 eV (0.87 on average) were 58% off, and 86% had the right sign. So rev-vdW-DF2 missed our pass mark (0.2 eV and 25%, with differences under 50% off and 85% right in sign). RPBE met it. Trends between faces are barely tested. No measured case had a halogen, a precursor or a large ligand, or was on Mo or a silicide.", "In all 26 whole reactions that were checked against tabulated enthalpies (of metal halides, carbonyls and RuO₄), all four methods put the way from the gaseous precursor to the film too far uphill, by a mean 1.6 to 1.9 eV a molecule (47% to 57% of the mean size). Their spread doesn't show this error, and how it's shared among the steps is unknown.", "A random 162 steps were searched again on PET-MAD alone, about three times as hard and from another seed. In rev-vdW-DF2 its top was over 0.1 eV lower (about 14% of a typical barrier) in 24, and that much higher in 11. Only 10 of the lower ones were converged saddles that lead to the products, and those were at most 0.5 eV lower.", "As a test of the program alone, VASP made r²SCAN+rVV10 single points on the same structures for 1099 steps of smaller fragments without spin. Its barriers differed from our DFT code's by a mean 0.004 eV (0.6% of their mean size), and by at most 0.03."], "outcome": "The top is a saddle that was converged on DFT's forces, with a negative curvature along its mode. DFT relaxations from its two sides gave the structures before and after it. Those could stop at 0.05 eV/Å, so either may be a shelf and no true minimum.", "top_above_the_reactants_eV": {"r²SCAN+rVV10": 2.09, "optB88-vdW": 2.05, "RPBE": 1.99}, "top_above_the_free_molecule_eV": {"r²SCAN+rVV10": -1.19, "optB88-vdW": -1.39, "RPBE": 1.21, "signs": "differ, but only by RPBE's"}, "reaction_energy_eV": {"rev-vdW-DF2": 0.18, "r²SCAN+rVV10": -0.01, "optB88-vdW": 0.14, "RPBE": 0.63, "range": "0.64 eV, 267% of their mean size (0.19 eV without RPBE)", "signs": "too near zero to tell"}, "rates": {"about": "By transition-state theory, at kT/h over the highest in free energy of the top and the two sides, with no tunnelling, diffusion or count of equivalent paths. Where two fragments meet, a constant is per site, and is to be multiplied by both coverages. The adsorbate's atoms vibrate harmonically on a rigid slab, with imaginary modes and those under 50 cm⁻¹ raised to that, which understates the entropy of what is loosely bound.", "°C": [200, 300, 400], "forward": {"rev-vdW-DF2_zero_point_change_to_the_top_eV": -0.24, "rev-vdW-DF2_prefactor_over_the_top_at_300_°C_per_s": "2.1e+13", "log10_rate_constant_per_s": {"rev-vdW-DF2": [-5.6, -2.2, 0.2], "r²SCAN+rVV10": [-6.4, -2.9, -0.4], "optB88-vdW": [-6.0, -2.6, -0.1], "RPBE": [-5.4, -2.0, 0.3], "range": [1.0, 0.9, 0.7], "range_without_RPBE": [0.8, 0.7, 0.6]}}, "backward": {"rev-vdW-DF2_zero_point_change_to_the_top_eV": -0.02, "rev-vdW-DF2_prefactor_over_the_top_at_300_°C_per_s": "3.6e+15", "log10_rate_constant_per_s": {"rev-vdW-DF2": [-3.9, -0.4, 2.1], "r²SCAN+rVV10": [-6.7, -2.7, 0.1], "optB88-vdW": [-4.8, -1.1, 1.4], "RPBE": [1.1, 3.7, 5.6], "range": [7.8, 6.4, 5.5], "range_without_RPBE": [2.8, 2.3, 2.0]}}, "from_the_gas": {"about": "Of an ideal gas that is trapped at every collision, and then either leaves or takes this step, on 15 sites a nm².", "collisions_per_site_and_s_at_10_Pa": [4100.0, 3800.0, 3500.0], "log10_chance_per_collision": {"rev-vdW-DF2": [0.0, 0.0, 0.0], "r²SCAN+rVV10": [0.0, 0.0, 0.0], "optB88-vdW": [0.0, 0.0, 0.0], "RPBE": [-16.7, -14.7, -13.3], "range": [16.7, 14.7, 13.3], "range_without_RPBE": [0.0, 0.0, 0.0]}}}, "in_rev-vdW-DF2": {"apart": {"Cu(hfac)(cod)*": "Cu to 1 Al; O to 1 Al; C to 1 Al; O to 2 Al", "Cu(CF3C(O)CC(CF3)O)(cod)*": "Cu to 3 Al; C to 1 Al (×3); O to 1 Al; C to 1 Al and 1 Cu; C to 2 Al; O to 2 Al", "H*": "H to 1 Al"}, "along_the_path": {"before": {"eV_against_the_top_on_the_structures_mesh": -2.17, "parting_C24–H25_Å": 1.09, "bonded": "Cu to 2 Al; O to 1 Al (×2); C to 1 Al"}, "top": {"eV_against_the_top_on_the_structures_mesh": 0.0, "parting_C24–H25_Å": 1.76, "bonded": "Cu to 3 Al; O to 1 Al (×2); C to 1 Al (×3); H to 2 Al"}, "after": {"eV_against_the_top_on_the_structures_mesh": -0.57, "parting_C24–H25_Å": 2.72, "bonded": "Cu to 2 Al; O to 1 Al (×2); C to 1 Al (×3); H to 2 Al"}}, "at_the_top": {"bonds_to_the_slab_Å": {"Cu1–Al(s)": [2.48, 2.65, 3.0], "O22–Al(s)": [1.8], "C23–Al(s)": [2.12], "C24–Al(s)": [2.46], "H25–Al(s)": [1.9, 1.95], "C26–Al(s)": [2.34], "O27–Al(s)": [1.83]}, "own_bonds_Å": {"Cu1–C2": 2.27, "Cu1–C4": 2.27, "C2–C4": 1.37, "C4–C6": 1.51, "C6–C9": 1.55, "Cu1–C12": 2.31, "C9–C12": 1.5, "C12–C14": 1.36, "C14–C16": 1.5, "C2–C19": 1.5, "C16–C19": 1.55, "O22–C23": 1.43, "C23–C24": 1.44, "C24–C26": 1.38, "C26–O27": 1.42, "C26–C28": 1.52, "C28–F29": 1.37, "C28–F30": 1.35, "C28–F31": 1.37, "C23–C32": 1.52, "C32–F33": 1.36, "C32–F34": 1.37, "C32–F35": 1.37}, "bader_charge_e": -3.56, "bader_charges_e": {"Cu1": 0.03, "C2": -0.09, "C4": -0.09, "C6": 0.05, "C9": 0.04, "C12": -0.1, "C14": -0.07, "C16": 0.05, "C19": 0.04, "O22": -1.29, "C23": 0.04, "C24": -0.19, "C26": 0.18, "O27": -1.28, "C28": 1.69, "F29": -0.62, "F30": -0.65, "F31": -0.65, "C32": 1.69, "F33": -0.65, "F34": -0.62, "F35": -0.65}, "work_function_eV": {"clean": 4.06, "with_it": 4.07}, "largest_move_of_a_slab_atom_Å": 0.53, "wavenumbers_cm-1": "976i 37 44 49 53 57 59 64 64 74 80 85 88 104 122 149 156 159 165 175 195 215 238 249 265 293 304 318 339 367 387 397 431 440 476 484 499 504 516 545 566 588 604 645 662 680 718 724 743 753 761 808 816 818 846 856 890 915 928 944 962 971 984 1003 1005 1016 1037 1051 1060 1067 1074 1092 1147 1156 1167 1174 1199 1217 1230 1251 1292 1298 1323 1339 1375 1388 1407 1411 1420 1439 1467 1569 1587 2899 2908 2924 2958 2963 2973 2976 2990 3007 3016 3057 3083", "structure_Å": "Cu1 0.00 0.00 2.23; C2 -1.10 -0.42 4.17; H3 -2.09 -0.10 3.84; C4 -0.66 -1.62 3.68; H5 -1.35 -2.17 3.02; C6 0.55 -2.39 4.15; H7 0.66 -2.25 5.24; H8 0.37 -3.46 4.00; C9 1.88 -2.02 3.45; H10 2.73 -2.37 4.07; H11 1.95 -2.59 2.50; C12 2.06 -0.57 3.10; H13 2.68 -0.37 2.21; C14 1.72 0.51 3.86; H15 1.98 1.50 3.49; C16 1.09 0.44 5.23; H17 1.45 -0.45 5.77; H18 1.42 1.32 5.81; C19 -0.46 0.46 5.20; H20 -0.85 0.19 6.20; H21 -0.80 1.49 5.01; O22 -2.62 0.80 1.91; C23 -3.16 2.12 2.03; C24 -2.29 3.24 2.28; H25 -3.01 4.56 1.37; C26 -0.91 3.29 2.24; O27 -0.01 2.22 2.01; C28 -0.26 4.35 3.12; F29 -0.21 3.93 4.43; F30 -0.92 5.53 3.11; F31 1.04 4.62 2.79; C32 -4.28 2.08 3.06; F33 -4.99 3.24 3.10; F34 -3.80 1.86 4.33; F35 -5.17 1.08 2.84; Al(s) 0.52 2.20 0.26; Al(s) -1.90 0.16 0.39; Al(s) 0.69 -0.79 -0.01; Al(s) -3.96 2.31 0.08; Al(s) -1.50 4.37 0.25; Al(s) -4.09 5.36 -0.05"}}, "notes": ["Whatever has over nine atoms other than H is in a wider cell than the rest. Each energy is taken against its own cell's clean slab."], "doubts": ["Some of these results are doubtful; see the notes after them."], "notes_on_the_results": {"doubts": ["On PET-MAD the molecule broke as it landed in 19 of 112 tries, so it probably also has a faster way to split than this one."]}, "run_times": ["a search for a fragment's poses with the learned potential PET-MAD (145 atoms): 3,083 s on 16 vCPUs (AMD EPYC).", "a search for a step's saddles with the learned potential PET-MAD, 2 runs (145 atoms): 3,230 to 4,766 s each on 16 vCPUs (Intel Xeon).", "rev-vdW-DF2 search for a saddle and its ends in our DFT code, with the learned potential PET-MAD choosing the steps, 6 runs (145 atoms): 934 to 38,117 s each on 16 vCPUs (AMD EPYC, Intel Xeon).", "rev-vdW-DF2 relaxation of a slab in our DFT code (110 atoms): 31 s on 16 vCPUs (AMD EPYC).", "rev-vdW-DF2 single point on a slab in our DFT code, with a search for lower electronic states, 3 runs (110 to 145 atoms): 26 to 514 s each on 16 vCPUs (AMD EPYC, Intel Xeon).", "r²SCAN+rVV10 single point on a slab in our DFT code, with a search for lower electronic states, 2 runs (110 to 145 atoms): 165 to 487 s each on 16 vCPUs (AMD EPYC, Intel Xeon).", "optB88-vdW single point on a slab in our DFT code, with a search for lower electronic states, 2 runs (110 to 145 atoms): 61 to 249 s each on 16 vCPUs (AMD EPYC, Intel Xeon).", "RPBE single point on a slab in our DFT code, with a search for lower electronic states, 2 runs (110 to 145 atoms): 47 to 186 s each on 16 vCPUs (AMD EPYC, Intel Xeon).", "searches for saddles and their ends with a learned potential, and not DFT (145 atoms): 13 s on one shared H100.", "rev-vdW-DF2 relaxation of a held top in our DFT code, with the learned potential PET-MAD choosing the steps, 3 runs (145 atoms): 119 to 173 s each on 16 vCPUs (AMD EPYC, Intel Xeon).", "rev-vdW-DF2 force constants of an adsorbate by finite differences in our DFT code, 6 runs (145 atoms): 932 to 3,607 s each on 16 vCPUs (AMD EPYC, Intel Xeon)."]}